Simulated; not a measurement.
{"formula": "La8Rh3Ir", "space_group": "Cm", "property": "Mössbauer parameters", "of": {"nucleus": "193Ir"}, "method": {"name": "r²SCAN", "program": "dft", "known_error": "These runs use's own PAW data, which differ from the ground state's."}, "notes": ["Spin–orbit coupling is left out, which can move the gradients at and beside Ir. In our tests it moved some heavy elements' by next to nothing, and Bi's in Bi₂Se₃ by over half."], "caution": "The crystal's structure or ground state is in some doubt; see the notes after the results.", "values": {"sites": {"Ir": {"isomer_shift_mm_per_s": 3.24, "quadrupole_splitting_mm_per_s": -2.81, "Vzz_1e21_V_per_m2": -17.8, "asymmetry": 0.35, "Vzz_axis": "at 83° to its shortest bond (to La)"}}}, "structure": {"cell": {"a": 14.398, "b": 8.627, "c": 6.462, "beta": 108.2}, "sites": [["La", "2a", 0.0011, 0, -0.0006], ["La", "2a", 0.2418, 0, 0.4375], ["La", "2a", 0.5, 0, 0], ["La", "2a", 0.742, 0, 0.4363], ["La", "4b", 0.0414, 0.2493, 0.5531], ["La", "4b", 0.2838, 0.2504, 0.989], ["Rh", "2a", 0.6618, 0, 0.8142], ["Rh", "4b", 0.1217, 0.2518, 0.1747], ["Ir", "2a", 0.1601, 0, 0.8056]], "relaxed_in": "r²SCAN", "starting_structure": "a calculated one from the Alexandria database"}, "ground_state": {"method": "r²SCAN", "program": "dft", "energy_above_hull_meV_per_atom": 48, "magnetic_order": "none"}, "notes_on_the_results": {"notes": ["The parameters are for atoms at rest. Velocities are for the γ ray of 73 keV. The splitting has the sign of eQVzz, for the ground level's tabulated quadrupole moment Q of +751 mb (Stone, IAEA, INDC(NDS)-0833, 2021).", "By Löwdin's projections in the DFT code, Ir's d orbitals hold 8.03 electrons, and dxy + dx²−y² − (dxz + dyz)/2 − dz² is −0.02, with z along the axis of Vzz. These counts move charge from anions to cations, so they compare only between sites with like neighbours, and to about 0.03 electron. A positive imbalance makes Vzz more positive, but uneven p orbitals, which aren't counted, often outweigh it.", "The isomer shift is against Ir metal, from the density at the nucleus by a straight line that is fitted to the measured shifts of 7 sites. So few sites make the known error itself unsure, and five of them are complex ions, which we calculated in salts of our own choice.", "The remaining notes are on the crystal's structure and ground state.", "Started from a learned potential's guess instead, DFT relaxes the crystal into another form, with space group C2/m and 32.41 Å³ per atom, which is 37 meV per atom lower, and which the energy above the hull doesn't count."]}, "run_times": {"this_property": ["r²SCAN single point with electric field gradients (12 atoms, 512 k-points): 8.7 min on 4 vCPUs (Intel Xeon).", "r²SCAN single point with electric field gradients on a coarser k-mesh as a check (12 atoms, 240 k-points): 4.5 min on 4 vCPUs (Intel Xeon).", "r²SCAN single point (12 atoms, 240 k-points): 30 s on 16 vCPUs (AMD EPYC).", "Together these used 61 vCPU-minutes."]}}